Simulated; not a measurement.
{"formula": "Fe2Rh4Ir3", "space_group": "C2/m", "property": "altermagnetism and spin splitting", "method": {"name": "r²SCAN", "program": "dft", "known_error": "Its classing of a given order agreed with a second analysis for all 137 antiferromagnets in our tests, so it is as sure as the calculated order and structure."}, "notes": ["In the calculated order, spins are opposed in all of the Fe–Fe pairs at 3.76 Å and in none at 3.79 Å. The real crystal's pattern can be another.", "The values leave out spin–orbit coupling.", "The remaining notes are on the crystal's structure and ground state.", "r²SCAN puts the magnetic metals Cr, Fe and Co too low in energy beside many of their compounds, so one that has been made can seem unstable, most of all where that element is among its competing phases.", "r²SCAN can give a metal moments that are too large, or that the real one lacks, and can choose the wrong order."], "structure": {"cell": {"a": 8.477, "b": 3.794, "c": 8.031, "beta": 108.55}, "sites": [["Fe", "4i", 0.3346, 0, 0.7785], ["Rh", "4i", 0.0003, 0, 0.6708], ["Rh", "4i", 0.333, 0, 0.1108], ["Ir", "2a", 0, 0, 0], ["Ir", "4i", 0.3345, 0, 0.4481]], "relaxed_in": "r²SCAN", "starting_structure": "a calculated one from the Alexandria database"}, "values": {"is_altermagnet": false, "largest_spin_moment_within_a_sphere_μB": 3.26}, "ground_state": {"method": "r²SCAN", "program": "dft", "energy_above_hull_meV_per_atom": 20, "magnetic_order": "antiferromagnetic"}, "notes_on_the_results": {"notes": ["It isn't an altermagnet, since an inversion takes one spin's atoms to the other's, which makes the two spins' bands the same at every k-point. None of the orders that were searched is one."]}}